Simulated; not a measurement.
{"material": "NiGe on InAlP₂(001)", "family": "semiconductors under one contact", "design": {"semiconductor": "InAlP2", "face": "(001)", "contact": "NiGe"}, "name": "NiGe on InAlP₂(001)", "semiconductor": "InAlP2", "semiconductor_face": "(001)", "contact": "NiGe", "contact_structure": "MnP type", "contact_space_group": "Pnma", "spin": "none, so any magnetic order is left out", "terminating_element": null, "segregated_element": null, "method": "Periodic cells of alternating semiconductor and contact, each with two interfaces and its own orientation of the contact, which takes the strain. The learned potential PET-MAD chose each cell's endings and arrangement. Our DFT code then relaxed all but the semiconductor's middle in r²SCAN (PAW, 480 eV). A barrier joins r²SCAN's Fermi level to the bulk's HSE06 band edges through the electrostatic potential in that middle, with spin–orbit coupling in the valence edge. It and the interface energy are means of the cell's two interfaces. The interface energy is against the bulk semiconductor and the strained contact, whose strain energy is the learned potential's, at the chemical potentials given, which are in the middle of any range that is left free, and against the pure element for any added atoms. That with no reservoir has each cell at the potentials that favour it least, of those that the two crystals allow with the difference between the two mixed elements held as given. A relaxation has settled once its forces are under 0.12 eV/Å and the next step promises under 0.03 eV, or once they are under 0.35 eV/Å and two steps have gained under 0.03 eV.", "check_against_measurements": {"summary": "The calculated electron barriers were compared with 84 published values, for cleanly laid metals and a few silicides on 16 semiconductors, and their difference between two semiconductors under one contact was 0.42 eV off (root mean square), or 0.38 eV without two partly finished cases. Diamond, SiC, GaN and ZnO were then set aside, as their barriers had been 0.6 to 1.2 eV off in separate checks of changing the contact, and on the other eleven it was 0.30 eV off, against 0.58 eV for predicting none, with barriers that were 0.16 eV too low on average, and nearly 0.4 eV on ZnS, ZnTe and CdTe. The difference between two contacts on one III–V crystal was worse than predicting none, and so was that between two nitrides or other such compounds on Si or Ge. On Ge, counting a later comparison, six of the seven contacts that were calculated under 0.35 eV measure 0.49 to 0.60. The ordered alloys, InAs, GaSb, AlSb, AlP, BP, BAs, BeTe, CdSe, the polar faces of CdS, compound contacts on any of these but Si and Ge, hole barriers, interface energies and the effect of changing the face are unchecked.", "properties": {"electron barrier": {"bar": "missed, with an error in a change of 0.42 eV, against a bar of 0.40 and 1.50 for predicting no change, once two partly finished cases are counted", "least_change_taken_as_resolved": "0.45 eV"}}, "failed": {"a barrier's change between two contacts on one III–V crystal": "an error in a change of 0.22 eV, against a bar of 0.40 and 0.17 for predicting no change", "a barrier's change between two nitrides or other such compounds on Si or Ge": "an error in a change of 0.36 eV, against a bar of 0.40 and 0.26 for predicting no change"}}, "notes": ["every interface is clean and at 0 K; the search lets the outer 3 to 4 Å of each crystal mix, which for a reactive metal can take up most or all of the contact, as that may be only 11 Å thick", "the search is short and can miss the lowest arrangement, and the barriers have no image lowering or band bending", "the k-mesh is shifted to leave out the zone's centre, so states at a band's very edge aren't sampled; a negative barrier means that the Fermi level lies in the band, and its size is rough", "VASP supplied the band edges' small steps from the k-mesh to the true extrema, and the spin–orbit shift", "the two mixed elements' chemical potentials differ as the energies of formation of InP and AlP do, or as nearly as the contact allows", "InAlP₂ is an ordered crystal, which stands for the alloy with equal parts"], "caution": "Some of these results are doubtful; see the notes after them.", "electron_barrier_eV": 1.13, "hole_barrier_eV": 1.1, "hse06_band_gap_eV": 2.23, "interface_energy_J_per_m2": 0.99, "interface_energy_with_no_reservoir_J_per_m2": 1.36, "values_are": "means over the cells", "cells_without_a_result": 0, "barrier_standard_error_eV": 0.09, "barrier_standard_error_is": "from these cells' scatter", "chemical_potentials_against_the_elements_eV": {"In": -0.36, "Al": -1.1, "P": -0.36, "Ni": -0.26, "Ge": -0.26}, "cells": [{"contact_face": "(100)", "contact_strains_percent": [1.1, -4.6], "area_angstrom2": 96.6, "formula": "Al24Ge60In24Ni71P54", "electron_barrier_eV": 1.01, "hole_barrier_eV": 1.22, "interface_energy_J_per_m2": 0.89, "rough_electron_barriers_at_the_semiconductors_upper_and_lower_faces_from_the_field_in_its_middle_eV": [1.11, 0.91], "k_mesh": [4, 4, 1], "largest_force_eV_per_angstrom": 0.059, "relaxation_settled": true, "thickest_mixed_layer_angstrom": 0.0, "contact_atoms": 131, "contact_atoms_over_3.6_angstrom_from_the_semiconductors": 92, "structure_from_the_learned_potential": {"lattice_angstrom": [[4.012, 8.024, 0.0], [-8.024, 8.024, 0.0], [-0.818, 3.274, 41.625]], "species": ["Ni", "Ni", "Ni", "Ni", "Ni", "Ni", "Ni", "Ni", "Ni", "Ni", "Ge", "Ge", "Ge", "Ge", "Ge", "Ge", "Ge", "Ge", "Ge", "Ge", "Ni", "Ni", "Ni", "Ni", "Ni", "Ni", "Ni", "Ni", "Ni", "Ni", "Ni", "P", "P", "P", "P", "P", "P", "In", "In", "In", "In", "In", "In", "P", "P", "P", "P", "P", "P", "Al", "Al", "Al", "Al", "Al", "Al", "P", "P", "P", "P", "P", "P", "In", "In", "In", "In", "In", "In", "P", "P", "P", "P", "P", "P", "Al", "Al", "Al", "Al", "Al", "Al", "P", "P", "P", "P", "P", "P", "In", "In", "In", "In", "In", "In", "P", "P", "P", "P", "P", "P", "Al", "Al", "Al", "Al", "Al", "Al", "P", "P", "P", "P", "P", "P", "In", "In", "In", "In", "In", "In", "P", "P", "P", "P", "P", "P", "Al", "Al", "Al", "Al", "Al", "Al", "P", "P", "P", "P", "P", "P", "Ni", "Ni", "Ni", "Ni", "Ni", "Ni", "Ni", "Ni", "Ni", "Ni", "Ge", "Ge", "Ge", "Ge", "Ge", "Ge", "Ge", "Ge", "Ge", "Ge", "Ni", "Ni", "Ni", "Ni", "Ni", "Ni", "Ni", "Ni", "Ni", "Ni", "Ge", "Ge", "Ge", "Ge", "Ge", "Ge", "Ge", "Ge", "Ge", "Ge", "Ni", "Ni", "Ni", "Ni", "Ni", "Ni", "Ni", "Ni", "Ni", "Ni", "Ge", "Ge", "Ge", "Ge", "Ge", "Ge", "Ge", "Ge", "Ge", "Ge", "Ni", "Ni", "Ni", "Ni", "Ni", "Ni", "Ni", "Ni", "Ni", "Ni", "Ge", "Ge", "Ge", "Ge", "Ge", "Ge", "Ge", "Ge", "Ge", "Ge", "Ni", "Ni", "Ni", "Ni", "Ni", "Ni", "Ni", "Ni", "Ni", "Ni", "Ge", "Ge", "Ge", "Ge", "Ge", "Ge", "Ge", "Ge", "Ge", "Ge"], "cartesian_positions_angstrom": [[1.227, 5.275, -15.516], [0.39, 8.56, -15.497], [-0.364, 11.733, -15.459], [-6.117, 10.232, -15.43], [-5.258, 6.932, -15.408], [-2.935, 12.69, -15.392], [-0.563, 3.178, -15.406], [-2.186, 9.467, -15.396], [-7.742, 7.96, -15.379], [-1.391, 6.264, -15.358], [2.185, 7.225, -14.591], [-4.42, 8.949, -14.444], [-5.138, 12.091, -14.364], [-3.63, 5.657, -14.3], [1.339, 10.443, -14.286], [-1.829, 11.255, -13.776], [-2.75, 14.424, -13.677], [-0.189, 5.103, -13.66], [0.375, 1.866, -13.638], [-1.159, 8.07, -13.657], [1.006, 8.378, -13.064], [-2.875, 9.453, -12.803], [3.659, 7.83, -12.764], [-3.709, 3.875, -12.721], [-4.589, 7.321, -12.727], [1.899, 5.778, -12.732], [-3.6, 12.366, -12.704], [-5.48, 10.141, -12.65], [-2.111, 6.127, -12.67], [-1.538, 2.081, -12.205], [0.422, 3.653, -11.99], [-6.378, 8.107, -11.66], [-1.777, 4.125, -11.57], [-1.634, 12.129, -11.477], [-5.469, 12.079, -11.481], [-2.89, 7.801, -11.401], [2.07, 8.008, -11.288], [-2.104, 10.052, -10.065], [-5.946, 6.163, -9.965], [-6.069, 10.023, -9.885], [-1.997, 5.958, -9.767], [2.064, 5.951, -9.756], [-2.048, 2.089, -9.684], [-4.015, 10.031, -8.357], [-0.141, 10.01, -8.337], [-3.907, 14.052, -8.289], [-4.035, 6.012, -8.268], [0.024, 6.026, -8.262], [0.016, 2.036, -8.235], [-3.998, 12.029, -7.025], [-3.987, 8.043, -7.014], [-0.058, 12.016, -7.005], [0.009, 8.049, -6.988], [-3.979, 16.046, -6.979], [0.0, 4.025, -6.945], [-2.029, 12.026, -5.688], [-5.984, 8.028, -5.697], [2.026, 4.019, -5.701], [2.022, 8.028, -5.706], [-2.042, 4.005, -5.713], [-1.994, 8.024, -5.7], [-2.006, 10.03, -4.14], [-6.018, 6.018, -4.14], [-6.018, 10.03, -4.14], [2.006, 6.018, -4.14], [2.006, 10.03, -4.14], [-2.006, 6.018, -4.14], [0.0, 10.03, -2.588], [-4.012, 6.018, -2.588], [-4.012, 10.03, -2.588], [-4.012, 14.041, -2.588], [0.0, 2.006, -2.588], [0.0, 6.018, -2.588], [0.0, 12.035, -1.294], [-4.012, 8.024, -1.294], [-4.012, 12.035, -1.294], [0.0, 0.0, -1.294], [0.0, 4.012, -1.294], [0.0, 8.024, -1.294], [-2.006, 12.035, 0.0], [-6.018, 8.024, 0.0], [2.006, 4.012, 0.0], [2.006, 8.024, 0.0], [-2.006, 4.012, 0.0], [-2.006, 8.024, 0.0], [-2.006, 10.03, 1.552], [-6.018, 6.018, 1.552], [-6.018, 10.03, 1.552], [2.006, 6.018, 1.552], [2.006, 10.03, 1.552], [-2.006, 6.018, 1.552], [0.0, 10.03, 3.104], [-4.012, 6.018, 3.104], [-4.012, 10.03, 3.104], [-4.012, 14.041, 3.104], [0.0, 2.006, 3.104], [0.0, 6.018, 3.104], [0.0, 12.035, 4.398], [-4.012, 8.024, 4.398], [-4.012, 12.035, 4.398], [0.0, 0.0, 4.398], [0.0, 4.012, 4.398], [0.0, 8.024, 4.398], [-2.003, 11.975, 5.671], [-6.015, 8.063, 5.675], [2.004, 4.042, 5.706], [2.01, 8.015, 5.704], [-2.013, 4.015, 5.706], [-2.005, 7.981, 5.706], [-5.992, 6.005, 7.118], [-2.0, 9.98, 7.257], [1.985, 10.027, 7.247], [-6.024, 10.063, 7.254], [1.994, 6.035, 7.302], [-2.012, 5.994, 7.31], [-3.904, 14.034, 8.728], [-4.013, 9.999, 8.795], [-4.106, 5.976, 8.78], [-0.021, 2.051, 8.803], [-0.003, 9.987, 8.831], [-0.009, 6.048, 8.862], [-8.002, 8.027, 9.995], [-3.808, 12.041, 10.024], [-4.133, 7.971, 10.084], [0.01, 11.999, 10.081], [0.089, 4.03, 10.17], [-0.103, 8.053, 10.251], [2.072, 7.527, 11.181], [-1.975, 4.386, 11.336], [-5.786, 12.043, 11.338], [-6.187, 8.457, 11.454], [-2.224, 7.924, 11.444], [-1.928, 11.52, 11.57], [-3.71, 12.441, 12.546], [1.866, 5.812, 12.56], [-3.823, 3.923, 12.58], [-4.523, 7.482, 12.592], [-5.467, 10.27, 12.617], [-2.746, 9.699, 12.624], [3.698, 8.001, 12.653], [-2.2, 6.13, 12.713], [1.101, 8.591, 12.752], [-1.294, 2.907, 12.802], [-1.48, 13.397, 13.39], [0.822, 3.652, 13.533], [-0.051, 6.725, 13.552], [-0.592, 9.956, 13.577], [-6.272, 8.481, 13.87], [-4.578, 14.061, 14.17], [-3.019, 7.733, 14.323], [-3.916, 10.875, 14.318], [-2.327, 4.382, 14.345], [2.578, 9.21, 14.38], [-0.476, 11.848, 15.218], [1.182, 5.368, 15.218], [-6.066, 10.379, 15.308], [-2.914, 12.84, 15.265], [0.363, 8.533, 15.299], [-5.213, 6.967, 15.312], [-2.157, 9.652, 15.337], [-1.408, 6.332, 15.374], [-0.611, 3.176, 15.398], [-7.817, 7.89, 15.414], [1.196, 10.538, 16.366], [-3.572, 5.711, 16.395], [-4.375, 8.981, 16.364], [-5.103, 12.247, 16.353], [2.052, 7.286, 16.362], [-1.166, 8.145, 16.989], [-1.933, 11.395, 16.984], [-2.719, 14.541, 17.023], [0.454, 1.746, 16.999], [-0.31, 4.943, 16.995], [1.024, 8.758, 18.009], [-3.781, 3.958, 18.036], [-4.584, 7.192, 18.022], [-5.39, 10.418, 18.002], [1.844, 5.562, 18.04], [-2.835, 9.443, 18.052], [-3.624, 12.629, 18.089], [3.589, 7.808, 18.054], [-1.253, 3.004, 18.06], [-2.031, 6.192, 18.065], [-0.667, 10.041, 19.075], [-1.449, 13.259, 19.101], [-6.279, 8.461, 19.075], [0.93, 3.625, 19.086], [0.136, 6.832, 19.085], [-3.067, 7.652, 19.711], [-3.881, 10.846, 19.721], [-4.661, 14.071, 19.734], [2.545, 9.24, 19.701], [-2.26, 4.427, 19.73], [0.374, 8.623, 20.73], [-0.427, 11.807, 20.745], [-5.246, 7.021, 20.737], [-6.049, 10.214, 20.74], [1.184, 5.405, 20.734], [-2.182, 9.59, 20.778], [-2.976, 12.78, 20.789], [-7.79, 7.997, 20.786], [-0.571, 3.142, 20.787], [-1.383, 6.383, 20.782], [1.273, 10.56, 21.806], [-3.561, 5.735, 21.796], [-4.357, 8.95, 21.81], [-5.15, 12.15, 21.799], [2.064, 7.353, 21.798], [-1.146, 8.171, 22.431], [-1.943, 11.351, 22.449], [-2.742, 14.551, 22.437], [0.467, 1.732, 22.456], [-0.34, 4.942, 22.422], [1.037, 8.803, 23.446], [-3.778, 3.956, 23.468], [-4.587, 7.162, 23.46], [-5.393, 10.388, 23.471], [1.837, 5.563, 23.438], [-2.846, 9.416, 23.512], [-3.644, 12.606, 23.515], [3.596, 7.786, 23.492], [-1.225, 3.022, 23.507], [-2.035, 6.228, 23.473], [-0.683, 10.034, 24.546], [-1.476, 13.24, 24.527], [-6.265, 8.436, 24.537], [0.948, 3.649, 24.54], [0.125, 6.836, 24.462], [-3.083, 7.635, 25.165], [-3.889, 10.81, 25.194], [-4.686, 14.045, 25.149], [2.624, 9.242, 25.111], [-2.246, 4.496, 25.156]]}, "structure_relaxed_in_r2scan": {"lattice_angstrom": [[4.012, 8.024, 0.0], [-8.024, 8.024, 0.0], [-0.828, 3.294, 41.641]], "species": ["Ni", "Ni", "Ni", "Ni", "Ni", "Ni", "Ni", "Ni", "Ni", "Ni", "Ge", "Ge", "Ge", "Ge", "Ge", "Ge", "Ge", "Ge", "Ge", "Ge", "Ni", "Ni", "Ni", "Ni", "Ni", "Ni", "Ni", "Ni", "Ni", "Ni", "Ni", "P", "P", "P", "P", "P", "P", "In", "In", "In", "In", "In", "In", "P", "P", "P", "P", "P", "P", "Al", "Al", "Al", "Al", "Al", "Al", "P", "P", "P", "P", "P", "P", "In", "In", "In", "In", "In", "In", "P", "P", "P", "P", "P", "P", "Al", "Al", "Al", "Al", "Al", "Al", "P", "P", "P", "P", "P", "P", "In", "In", "In", "In", "In", "In", "P", "P", "P", "P", "P", "P", "Al", "Al", "Al", "Al", "Al", "Al", "P", "P", "P", "P", "P", "P", "In", "In", "In", "In", "In", "In", "P", "P", "P", "P", "P", "P", "Al", "Al", "Al", "Al", "Al", "Al", "P", "P", "P", "P", "P", "P", "Ni", "Ni", "Ni", "Ni", "Ni", "Ni", "Ni", "Ni", "Ni", "Ni", "Ge", "Ge", "Ge", "Ge", "Ge", "Ge", "Ge", "Ge", "Ge", "Ge", "Ni", "Ni", "Ni", "Ni", "Ni", "Ni", "Ni", "Ni", "Ni", "Ni", "Ge", "Ge", "Ge", "Ge", "Ge", "Ge", "Ge", "Ge", "Ge", "Ge", "Ni", "Ni", "Ni", "Ni", "Ni", "Ni", "Ni", "Ni", "Ni", "Ni", "Ge", "Ge", "Ge", "Ge", "Ge", "Ge", "Ge", "Ge", "Ge", "Ge", "Ni", "Ni", "Ni", "Ni", "Ni", "Ni", "Ni", "Ni", "Ni", "Ni", "Ge", "Ge", "Ge", "Ge", "Ge", "Ge", "Ge", "Ge", "Ge", "Ge", "Ni", "Ni", "Ni", "Ni", "Ni", "Ni", "Ni", "Ni", "Ni", "Ni", "Ge", "Ge", "Ge", "Ge", "Ge", "Ge", "Ge", "Ge", "Ge", "Ge"], "cartesian_positions_angstrom": [[1.213, 5.259, -15.511], [0.377, 8.531, -15.479], [-0.373, 11.72, -15.453], [-6.119, 10.214, -15.41], [-5.264, 6.917, -15.386], [-2.932, 12.686, -15.37], [-0.546, 3.154, -15.424], [-2.162, 9.445, -15.384], [-7.737, 7.936, -15.37], [-1.37, 6.273, -15.355], [2.173, 7.213, -14.57], [-4.406, 8.948, -14.44], [-5.126, 12.093, -14.361], [-3.601, 5.66, -14.309], [1.332, 10.44, -14.287], [-1.826, 11.232, -13.76], [-2.767, 14.43, -13.642], [-0.151, 5.199, -13.62], [0.357, 1.876, -13.626], [-1.163, 8.076, -13.596], [1.005, 8.388, -13.045], [-2.894, 9.459, -12.774], [3.643, 7.844, -12.77], [-3.735, 3.896, -12.722], [-4.591, 7.328, -12.718], [1.894, 5.852, -12.594], [-3.583, 12.364, -12.686], [-5.512, 10.125, -12.635], [-2.116, 6.099, -12.651], [-1.524, 2.112, -12.222], [0.402, 3.71, -11.983], [-6.397, 8.08, -11.662], [-1.833, 4.113, -11.529], [-1.631, 12.138, -11.467], [-5.468, 12.058, -11.509], [-2.872, 7.78, -11.396], [2.061, 8.023, -11.272], [-2.108, 10.039, -10.086], [-5.942, 6.168, -9.956], [-6.051, 10.009, -9.892], [-1.99, 5.962, -9.755], [2.064, 5.946, -9.771], [-2.047, 2.095, -9.689], [-4.012, 10.021, -8.355], [-0.145, 10.002, -8.354], [-3.916, 14.042, -8.303], [-4.032, 6.01, -8.265], [0.035, 6.018, -8.268], [0.023, 2.033, -8.252], [-4.004, 12.023, -7.027], [-3.988, 8.037, -7.009], [-0.063, 12.006, -7.011], [0.007, 8.042, -6.995], [-3.986, 16.04, -6.988], [-0.001, 4.02, -6.948], [-2.032, 12.028, -5.685], [-5.992, 8.026, -5.696], [2.023, 4.018, -5.696], [2.018, 8.029, -5.705], [-2.045, 4.004, -5.711], [-1.994, 8.024, -5.694], [-2.006, 10.03, -4.14], [-6.018, 6.018, -4.14], [-6.018, 10.03, -4.14], [2.006, 6.018, -4.14], [2.006, 10.03, -4.14], [-2.006, 6.018, -4.14], [0.0, 10.03, -2.588], [-4.012, 6.018, -2.588], [-4.012, 10.03, -2.588], [-4.012, 14.041, -2.588], [0.0, 2.006, -2.588], [0.0, 6.018, -2.588], [0.0, 12.035, -1.294], [-4.012, 8.024, -1.294], [-4.012, 12.035, -1.294], [0.0, 0.0, -1.294], [0.0, 4.012, -1.294], [0.0, 8.024, -1.294], [-2.006, 12.035, 0.0], [-6.018, 8.024, 0.0], [2.006, 4.012, 0.0], [2.006, 8.024, 0.0], [-2.006, 4.012, 0.0], [-2.006, 8.024, 0.0], [-2.006, 10.03, 1.552], [-6.018, 6.018, 1.552], [-6.018, 10.03, 1.552], [2.006, 6.018, 1.552], [2.006, 10.03, 1.552], [-2.006, 6.018, 1.552], [0.0, 10.03, 3.104], [-4.012, 6.018, 3.104], [-4.012, 10.03, 3.104], [-4.012, 14.041, 3.104], [0.0, 2.006, 3.104], [0.0, 6.018, 3.104], [0.0, 12.035, 4.398], [-4.012, 8.024, 4.398], [-4.012, 12.035, 4.398], [0.0, 0.0, 4.398], [0.0, 4.012, 4.398], [0.0, 8.024, 4.398], [-2.004, 11.981, 5.672], [-6.013, 8.06, 5.677], [2.003, 4.034, 5.703], [2.01, 8.02, 5.697], [-2.01, 4.021, 5.703], [-2.005, 7.99, 5.704], [-5.983, 6.004, 7.13], [-2.004, 9.988, 7.262], [1.993, 10.03, 7.242], [-6.025, 10.058, 7.258], [2.007, 6.033, 7.285], [-2.006, 6.002, 7.304], [-3.908, 14.032, 8.726], [-4.017, 10.005, 8.808], [-4.088, 5.987, 8.791], [-0.023, 2.049, 8.808], [0.004, 10.005, 8.822], [0.007, 6.054, 8.853], [-8.008, 8.017, 9.984], [-3.807, 12.051, 10.03], [-4.132, 7.981, 10.092], [0.037, 12.008, 10.081], [0.095, 4.042, 10.146], [-0.097, 8.06, 10.211], [2.076, 7.521, 11.192], [-1.948, 4.37, 11.36], [-5.801, 12.046, 11.34], [-6.2, 8.432, 11.458], [-2.191, 7.951, 11.433], [-1.924, 11.533, 11.545], [-3.706, 12.387, 12.545], [1.837, 5.808, 12.551], [-3.835, 3.912, 12.562], [-4.515, 7.48, 12.559], [-5.497, 10.27, 12.625], [-2.743, 9.704, 12.626], [3.723, 8.0, 12.642], [-2.184, 6.16, 12.694], [1.105, 8.614, 12.745], [-1.305, 2.854, 12.799], [-1.485, 13.396, 13.351], [0.817, 3.652, 13.512], [-0.052, 6.727, 13.538], [-0.6, 9.966, 13.583], [-6.228, 8.477, 13.871], [-4.589, 14.046, 14.144], [-3.054, 7.737, 14.322], [-3.935, 10.86, 14.319], [-2.326, 4.382, 14.299], [2.596, 9.186, 14.392], [-0.483, 11.87, 15.205], [1.159, 5.385, 15.206], [-6.086, 10.369, 15.313], [-2.92, 12.846, 15.252], [0.36, 8.526, 15.276], [-5.225, 6.939, 15.309], [-2.15, 9.659, 15.346], [-1.411, 6.349, 15.366], [-0.599, 3.19, 15.376], [-7.791, 7.868, 15.394], [1.192, 10.544, 16.341], [-3.569, 5.724, 16.396], [-4.384, 8.982, 16.356], [-5.119, 12.258, 16.34], [2.044, 7.288, 16.355], [-1.162, 8.153, 16.992], [-1.939, 11.405, 16.983], [-2.731, 14.534, 17.039], [0.443, 1.748, 17.001], [-0.324, 4.943, 16.998], [1.037, 8.773, 18.025], [-3.772, 3.955, 18.033], [-4.589, 7.201, 18.035], [-5.385, 10.418, 18.009], [1.85, 5.561, 18.053], [-2.849, 9.44, 18.058], [-3.645, 12.606, 18.101], [3.57, 7.81, 18.051], [-1.271, 2.982, 18.061], [-2.049, 6.193, 18.073], [-0.654, 10.038, 19.072], [-1.45, 13.251, 19.088], [-6.29, 8.459, 19.074], [0.925, 3.618, 19.074], [0.141, 6.835, 19.073], [-3.069, 7.647, 19.726], [-3.882, 10.84, 19.741], [-4.663, 14.065, 19.745], [2.552, 9.24, 19.726], [-2.261, 4.421, 19.738], [0.368, 8.617, 20.749], [-0.436, 11.819, 20.757], [-5.256, 7.019, 20.745], [-6.064, 10.212, 20.751], [1.17, 5.408, 20.742], [-2.171, 9.589, 20.768], [-2.971, 12.789, 20.795], [-7.785, 7.987, 20.8], [-0.566, 3.16, 20.795], [-1.374, 6.386, 20.782], [1.268, 10.572, 21.809], [-3.564, 5.749, 21.802], [-4.364, 8.958, 21.817], [-5.159, 12.159, 21.797], [2.064, 7.353, 21.801], [-1.156, 8.183, 22.452], [-1.947, 11.355, 22.461], [-2.74, 14.558, 22.465], [0.46, 1.736, 22.48], [-0.343, 4.95, 22.448], [1.047, 8.806, 23.457], [-3.767, 3.973, 23.481], [-4.575, 7.174, 23.487], [-5.389, 10.404, 23.489], [1.857, 5.561, 23.454], [-2.865, 9.421, 23.525], [-3.653, 12.603, 23.515], [3.584, 7.78, 23.503], [-1.237, 3.017, 23.524], [-2.046, 6.228, 23.481], [-0.678, 10.041, 24.544], [-1.476, 13.237, 24.54], [-6.27, 8.44, 24.555], [0.945, 3.651, 24.566], [0.134, 6.827, 24.468], [-3.075, 7.645, 25.195], [-3.89, 10.813, 25.217], [-4.675, 14.04, 25.178], [2.617, 9.24, 25.134], [-2.249, 4.489, 25.185]]}}, {"contact_face": "(100)", "contact_strains_percent": [-1.3, -2.2], "area_angstrom2": 96.6, "formula": "Al24Ge60In24Ni71P54", "electron_barrier_eV": 1.03, "hole_barrier_eV": 1.2, "interface_energy_J_per_m2": 0.97, "rough_electron_barriers_at_the_semiconductors_upper_and_lower_faces_from_the_field_in_its_middle_eV": [1.08, 0.98], "k_mesh": [6, 2, 1], "largest_force_eV_per_angstrom": 0.077, "relaxation_settled": true, "thickest_mixed_layer_angstrom": 0.4, "contact_atoms": 131, "contact_atoms_over_3.6_angstrom_from_the_semiconductors": 90, "structure_from_the_learned_potential": {"lattice_angstrom": [[4.012, 4.012, 0.0], [-12.035, 12.035, 0.0], [6.785, -2.87, 41.471]], "species": ["Ni", "Ni", "Ni", "Ni", "Ni", "Ni", "Ni", "Ni", "Ni", "Ni", "Ge", "Ge", "Ge", "Ge", "Ge", "Ge", "Ge", "Ge", "Ge", "Ge", "Ni", "Ni", "Ni", "Ni", "Ni", "Ni", "Ni", "Ni", "Ni", "Ni", "P", "P", "P", "P", "P", "P", "In", "In", "In", "In", "In", "In", "P", "P", "P", "P", "P", "P", "Al", "Al", "Al", "Al", "Al", "Al", "P", "P", "P", "P", "P", "P", "In", "In", "In", "In", "In", "In", "P", "P", "P", "P", "P", "P", "Al", "Al", "Al", "Al", "Al", "Al", "P", "P", "P", "P", "P", "P", "In", "In", "In", "In", "In", "In", "P", "P", "P", "P", "P", "P", "Al", "Al", "Al", "Al", "Al", "Al", "P", "P", "P", "P", "P", "P", "In", "In", "In", "In", "In", "In", "P", "P", "P", "P", "P", "P", "Al", "Al", "Al", "Al", "Al", "Al", "P", "Ni", "P", "P", "P", "P", "P", "Ni", "Ni", "Ni", "Ni", "Ni", "Ni", "Ni", "Ni", "Ni", "Ni", "Ge", "Ge", "Ge", "Ge", "Ge", "Ge", "Ge", "Ge", "Ge", "Ge", "Ni", "Ni", "Ni", "Ni", "Ni", "Ni", "Ni", "Ni", "Ni", "Ni", "Ge", "Ge", "Ge", "Ge", "Ge", "Ge", "Ge", "Ge", "Ge", "Ge", "Ni", "Ni", "Ni", "Ni", "Ni", "Ni", "Ni", "Ni", "Ni", "Ni", "Ge", "Ge", "Ge", "Ge", "Ge", "Ge", "Ge", "Ge", "Ge", "Ge", "Ni", "Ni", "Ni", "Ni", "Ni", "Ni", "Ni", "Ni", "Ni", "Ni", "Ge", "Ge", "Ge", "Ge", "Ge", "Ge", "Ge", "Ge", "Ge", "Ge", "Ni", "Ni", "Ni", "Ni", "Ni", "Ni", "Ni", "Ni", "Ni", "Ni", "Ge", "Ge", "Ge", "Ge", "Ge", "Ge", "Ge", "Ge", "Ge", "Ge"], "cartesian_positions_angstrom": [[-4.186, 7.697, -15.485], [-8.94, 12.423, -15.319], [-1.742, 5.122, -15.358], [-4.454, 4.823, -15.406], [0.715, 2.839, -15.249], [-6.458, 9.868, -15.376], [-9.194, 9.575, -15.325], [-6.854, 7.3, -15.364], [-11.67, 12.062, -15.202], [-2.048, 2.483, -15.217], [-2.112, 7.246, -14.506], [-6.82, 11.948, -14.439], [-4.365, 9.764, -14.294], [0.307, 5.03, -14.232], [-9.274, 14.44, -14.042], [-5.158, 6.494, -13.806], [-9.992, 11.161, -13.69], [-0.385, 1.658, -13.596], [-2.902, 4.128, -13.546], [-7.542, 8.833, -13.529], [-1.073, 8.429, -12.893], [-5.697, 13.038, -12.816], [-3.678, 8.065, -12.771], [-8.294, 12.598, -12.65], [0.79, 3.455, -12.62], [-7.956, 15.668, -12.551], [-5.969, 10.428, -12.606], [-3.077, 10.725, -12.594], [-1.457, 5.893, -12.57], [1.554, 6.047, -12.513], [-1.19, 3.832, -11.682], [-5.649, 8.244, -11.722], [-10.109, 12.205, -11.387], [2.362, 4.173, -11.315], [-6.727, 12.066, -11.212], [-2.193, 7.752, -11.232], [-2.026, 10.069, -10.07], [-10.012, 10.156, -9.887], [-1.951, 5.654, -9.81], [1.97, 2.15, -9.792], [-6.027, 9.996, -9.812], [-1.977, 2.137, -9.738], [-4.063, 5.972, -8.394], [-3.96, 10.054, -8.354], [-8.005, 14.076, -8.28], [-8.043, 9.988, -8.281], [0.003, 6.02, -8.244], [0.013, 2.057, -8.187], [-3.999, 8.011, -7.079], [-8.004, 12.046, -7.019], [-4.008, 12.013, -6.985], [-4.071, 4.039, -6.995], [-8.003, 16.048, -6.965], [0.018, 4.04, -6.914], [-6.012, 12.025, -5.698], [-10.0, 12.036, -5.696], [-2.043, 8.019, -5.704], [-5.988, 8.016, -5.729], [2.031, 4.019, -5.665], [-2.041, 4.026, -5.704], [-6.018, 10.03, -4.14], [-6.018, 14.041, -4.14], [-2.006, 6.018, -4.14], [-2.006, 10.03, -4.14], [-10.03, 14.041, -4.14], [2.006, 6.018, -4.14], [-4.012, 10.03, -2.588], [-8.024, 10.03, -2.588], [0.0, 6.018, -2.588], [-4.012, 6.018, -2.588], [-8.024, 14.041, -2.588], [0.0, 2.006, -2.588], [-4.012, 12.035, -1.294], [-8.024, 12.035, -1.294], [0.0, 8.024, -1.294], [-4.012, 8.024, -1.294], [0.0, 0.0, -1.294], [0.0, 4.012, -1.294], [-6.018, 12.035, 0.0], [-10.03, 12.035, 0.0], [-2.006, 8.024, 0.0], [-6.018, 8.024, 0.0], [2.006, 4.012, 0.0], [-2.006, 4.012, 0.0], [-6.018, 10.03, 1.552], [-6.018, 14.041, 1.552], [-2.006, 6.018, 1.552], [-2.006, 10.03, 1.552], [-10.03, 14.041, 1.552], [2.006, 6.018, 1.552], [-4.012, 10.03, 3.104], [-8.024, 10.03, 3.104], [0.0, 6.018, 3.104], [-4.012, 6.018, 3.104], [-8.024, 14.041, 3.104], [0.0, 2.006, 3.104], [-4.012, 12.035, 4.398], [-8.024, 12.035, 4.398], [0.0, 8.024, 4.398], [-4.012, 8.024, 4.398], [0.0, 0.0, 4.398], [0.0, 4.012, 4.398], [-6.039, 12.096, 5.715], [-10.021, 12.088, 5.734], [-2.011, 7.986, 5.671], [-6.024, 7.979, 5.643], [2.026, 3.955, 5.716], [-1.997, 4.006, 5.693], [-6.043, 9.998, 7.126], [-2.022, 9.991, 7.201], [-1.973, 1.976, 7.211], [-2.048, 6.007, 7.262], [-6.05, 14.125, 7.309], [-9.902, 14.052, 7.393], [-4.072, 9.949, 8.677], [0.027, 6.074, 8.736], [-7.992, 9.927, 8.739], [-4.079, 5.997, 8.773], [0.011, 2.045, 8.804], [-7.925, 14.114, 9.088], [-0.131, 4.096, 9.986], [-7.578, 11.885, 9.994], [-4.023, 11.91, 9.973], [-4.181, 8.02, 10.068], [-0.156, 8.004, 10.116], [0.391, 0.449, 10.525], [-2.118, 4.543, 11.23], [-8.665, 14.537, 11.262], [-6.148, 7.583, 11.333], [-2.197, 7.972, 11.346], [-9.408, 12.352, 11.344], [-5.817, 11.244, 11.518], [1.536, 3.752, 11.592], [-8.072, 8.377, 12.462], [1.452, 1.736, 12.547], [-0.903, 0.935, 12.579], [-5.663, 5.808, 12.536], [-0.516, 3.718, 12.614], [-5.552, 9.298, 12.53], [-2.699, 6.161, 12.624], [-7.834, 11.278, 12.588], [-10.553, 11.09, 12.714], [-3.162, 3.56, 12.814], [-6.185, 12.899, 13.435], [1.011, 5.405, 13.57], [-3.706, 10.296, 13.556], [-8.642, 14.968, 13.68], [-1.282, 7.843, 13.69], [-4.512, 7.172, 14.008], [-7.083, 9.591, 14.221], [0.113, 2.194, 14.355], [-9.369, 11.992, 14.394], [-2.065, 4.68, 14.432], [-4.573, 11.971, 15.151], [2.611, 4.654, 15.315], [-2.142, 9.547, 15.194], [0.309, 7.064, 15.324], [-6.956, 14.351, 15.312], [-4.916, 9.196, 15.202], [-7.226, 11.694, 15.251], [-0.002, 4.315, 15.396], [-2.514, 6.801, 15.329], [-9.766, 14.029, 15.424], [-6.472, 7.634, 16.217], [-8.843, 10.028, 16.313], [-11.321, 12.406, 16.406], [-1.65, 2.748, 16.422], [-4.091, 5.214, 16.309], [-3.297, 8.453, 16.898], [-5.642, 10.845, 16.891], [-8.055, 13.212, 17.006], [1.552, 3.587, 17.089], [-0.878, 5.995, 16.994], [-5.717, 6.037, 17.914], [-8.054, 8.396, 17.93], [-10.454, 10.78, 17.996], [-0.869, 1.153, 18.051], [-3.314, 3.616, 17.978], [-5.389, 8.742, 17.962], [-7.72, 11.101, 18.027], [-10.148, 13.504, 18.088], [-0.562, 3.917, 18.097], [-2.992, 6.358, 18.007], [-3.798, 10.306, 18.995], [-6.135, 12.68, 19.033], [-8.54, 15.095, 19.079], [1.032, 5.531, 19.075], [-1.415, 7.956, 19.01], [-4.625, 7.13, 19.648], [-6.964, 9.477, 19.678], [-9.335, 11.875, 19.702], [0.27, 2.294, 19.713], [-2.209, 4.753, 19.676], [-2.201, 9.558, 20.686], [-4.53, 11.898, 20.696], [-6.914, 14.287, 20.697], [2.682, 4.705, 20.676], [0.202, 7.174, 20.661], [-4.868, 9.214, 20.749], [-7.233, 11.572, 20.756], [-9.661, 13.97, 20.765], [-0.107, 4.401, 20.744], [-2.532, 6.861, 20.73], [-6.452, 7.635, 21.788], [-8.827, 9.982, 21.764], [-11.266, 12.381, 21.742], [-1.704, 2.794, 21.706], [-4.113, 5.261, 21.739], [-3.278, 8.454, 22.435], [-5.621, 10.82, 22.438], [-8.04, 13.176, 22.403], [1.544, 3.576, 22.348], [-0.915, 6.042, 22.352], [-5.701, 6.013, 23.451], [-8.058, 8.405, 23.47], [-10.468, 10.758, 23.383], [-0.872, 1.17, 23.333], [-3.318, 3.615, 23.334], [-5.371, 8.738, 23.529], [-7.723, 11.079, 23.486], [-10.158, 13.52, 23.431], [-0.566, 3.926, 23.372], [-2.996, 6.338, 23.467], [-3.786, 10.337, 24.563], [-6.159, 12.687, 24.507], [-8.568, 15.135, 24.416], [1.012, 5.507, 24.336], [-1.363, 7.905, 24.478], [-4.573, 7.118, 25.161], [-6.971, 9.518, 25.216], [-9.362, 11.882, 25.069], [0.24, 2.341, 25.005], [-2.161, 4.654, 25.035]]}, "structure_relaxed_in_r2scan": {"lattice_angstrom": [[4.012, 4.012, 0.0], [-12.035, 12.035, 0.0], [6.786, -2.882, 41.468]], "species": ["Ni", "Ni", "Ni", "Ni", "Ni", "Ni", "Ni", "Ni", "Ni", "Ni", "Ge", "Ge", "Ge", "Ge", "Ge", "Ge", "Ge", "Ge", "Ge", "Ge", "Ni", "Ni", "Ni", "Ni", "Ni", "Ni", "Ni", "Ni", "Ni", "Ni", "P", "P", "P", "P", "P", "P", "In", "In", "In", "In", "In", "In", "P", "P", "P", "P", "P", "P", "Al", "Al", "Al", "Al", "Al", "Al", "P", "P", "P", "P", "P", "P", "In", "In", "In", "In", "In", "In", "P", "P", "P", "P", "P", "P", "Al", "Al", "Al", "Al", "Al", "Al", "P", "P", "P", "P", "P", "P", "In", "In", "In", "In", "In", "In", "P", "P", "P", "P", "P", "P", "Al", "Al", "Al", "Al", "Al", "Al", "P", "P", "P", "P", "P", "P", "In", "In", "In", "In", "In", "In", "P", "P", "P", "P", "P", "P", "Al", "Al", "Al", "Al", "Al", "Al", "P", "Ni", "P", "P", "P", "P", "P", "Ni", "Ni", "Ni", "Ni", "Ni", "Ni", "Ni", "Ni", "Ni", "Ni", "Ge", "Ge", "Ge", "Ge", "Ge", "Ge", "Ge", "Ge", "Ge", "Ge", "Ni", "Ni", "Ni", "Ni", "Ni", "Ni", "Ni", "Ni", "Ni", "Ni", "Ge", "Ge", "Ge", "Ge", "Ge", "Ge", "Ge", "Ge", "Ge", "Ge", "Ni", "Ni", "Ni", "Ni", "Ni", "Ni", "Ni", "Ni", "Ni", "Ni", "Ge", "Ge", "Ge", "Ge", "Ge", "Ge", "Ge", "Ge", "Ge", "Ge", "Ni", "Ni", "Ni", "Ni", "Ni", "Ni", "Ni", "Ni", "Ni", "Ni", "Ge", "Ge", "Ge", "Ge", "Ge", "Ge", "Ge", "Ge", "Ge", "Ge", "Ni", "Ni", "Ni", "Ni", "Ni", "Ni", "Ni", "Ni", "Ni", "Ni", "Ge", "Ge", "Ge", "Ge", "Ge", "Ge", "Ge", "Ge", "Ge", "Ge"], "cartesian_positions_angstrom": [[-4.203, 7.705, -15.501], [-8.947, 12.408, -15.305], [-1.752, 5.151, -15.356], [-4.465, 4.845, -15.402], [0.708, 2.843, -15.211], [-6.461, 9.889, -15.385], [-9.177, 9.58, -15.29], [-6.845, 7.333, -15.36], [-11.661, 12.069, -15.186], [-2.048, 2.506, -15.202], [-2.14, 7.279, -14.508], [-6.823, 11.962, -14.408], [-4.344, 9.791, -14.33], [0.307, 5.044, -14.228], [-9.266, 14.476, -14.015], [-5.149, 6.524, -13.783], [-9.962, 11.148, -13.647], [-0.415, 1.652, -13.568], [-2.916, 4.163, -13.534], [-7.511, 8.854, -13.498], [-1.086, 8.434, -12.905], [-5.669, 13.002, -12.784], [-3.707, 8.134, -12.745], [-8.302, 12.65, -12.645], [0.686, 3.464, -12.585], [-7.91, 15.712, -12.534], [-5.852, 10.329, -12.533], [-3.09, 10.716, -12.573], [-1.461, 5.89, -12.572], [1.527, 6.081, -12.505], [-1.267, 3.842, -11.621], [-5.657, 8.19, -11.7], [-10.066, 12.192, -11.363], [2.343, 4.155, -11.372], [-6.735, 11.996, -11.245], [-2.185, 7.78, -11.242], [-2.055, 10.077, -10.04], [-9.992, 10.099, -9.929], [-1.953, 5.689, -9.816], [1.972, 2.155, -9.807], [-6.032, 9.97, -9.8], [-1.983, 2.073, -9.748], [-4.059, 5.967, -8.401], [-3.978, 10.047, -8.332], [-7.994, 14.065, -8.312], [-8.048, 9.972, -8.284], [0.001, 6.015, -8.248], [0.016, 2.047, -8.205], [-4.0, 7.999, -7.07], [-8.012, 12.04, -7.034], [-4.017, 12.012, -6.973], [-4.064, 4.033, -6.997], [-7.998, 16.036, -6.983], [0.017, 4.028, -6.923], [-6.026, 12.027, -5.695], [-10.004, 12.035, -5.697], [-2.038, 8.02, -5.702], [-5.993, 8.014, -5.721], [2.034, 4.016, -5.672], [-2.036, 4.024, -5.7], [-6.018, 10.03, -4.14], [-6.018, 14.041, -4.14], [-2.006, 6.018, -4.14], [-2.006, 10.03, -4.14], [-10.03, 14.041, -4.14], [2.006, 6.018, -4.14], [-4.012, 10.03, -2.588], [-8.024, 10.03, -2.588], [0.0, 6.018, -2.588], [-4.012, 6.018, -2.588], [-8.024, 14.041, -2.588], [0.0, 2.006, -2.588], [-4.012, 12.035, -1.294], [-8.024, 12.035, -1.294], [0.0, 8.024, -1.294], [-4.012, 8.024, -1.294], [0.0, 0.0, -1.294], [0.0, 4.012, -1.294], [-6.018, 12.035, 0.0], [-10.03, 12.035, 0.0], [-2.006, 8.024, 0.0], [-6.018, 8.024, 0.0], [2.006, 4.012, 0.0], [-2.006, 4.012, 0.0], [-6.018, 10.03, 1.552], [-6.018, 14.041, 1.552], [-2.006, 6.018, 1.552], [-2.006, 10.03, 1.552], [-10.03, 14.041, 1.552], [2.006, 6.018, 1.552], [-4.012, 10.03, 3.104], [-8.024, 10.03, 3.104], [0.0, 6.018, 3.104], [-4.012, 6.018, 3.104], [-8.024, 14.041, 3.104], [0.0, 2.006, 3.104], [-4.012, 12.035, 4.398], [-8.024, 12.035, 4.398], [0.0, 8.024, 4.398], [-4.012, 8.024, 4.398], [0.0, 0.0, 4.398], [0.0, 4.012, 4.398], [-6.038, 12.095, 5.713], [-10.024, 12.085, 5.728], [-2.01, 7.982, 5.675], [-6.021, 7.973, 5.643], [2.026, 3.953, 5.716], [-1.999, 4.005, 5.692], [-6.028, 9.996, 7.118], [-2.012, 9.987, 7.207], [-1.977, 1.973, 7.21], [-2.038, 5.999, 7.269], [-6.045, 14.124, 7.309], [-9.904, 14.041, 7.395], [-4.065, 9.94, 8.681], [0.032, 6.07, 8.749], [-7.978, 9.905, 8.719], [-4.072, 5.99, 8.783], [0.008, 2.061, 8.805], [-7.923, 14.073, 9.084], [-0.12, 4.096, 10.003], [-7.593, 11.852, 9.966], [-3.994, 11.907, 9.961], [-4.171, 8.012, 10.068], [-0.14, 8.002, 10.124], [0.375, 0.489, 10.533], [-2.105, 4.54, 11.241], [-8.669, 14.543, 11.222], [-6.134, 7.605, 11.346], [-2.181, 7.95, 11.338], [-9.426, 12.331, 11.316], [-5.812, 11.26, 11.495], [1.554, 3.745, 11.62], [-8.107, 8.397, 12.449], [1.515, 1.705, 12.584], [-0.877, 0.941, 12.588], [-5.705, 5.811, 12.534], [-0.48, 3.698, 12.595], [-5.56, 9.334, 12.52], [-2.703, 6.169, 12.621], [-7.836, 11.312, 12.551], [-10.547, 11.054, 12.682], [-3.138, 3.554, 12.813], [-6.208, 12.889, 13.44], [1.006, 5.398, 13.543], [-3.714, 10.319, 13.53], [-8.629, 14.979, 13.675], [-1.268, 7.839, 13.654], [-4.523, 7.132, 14.037], [-7.093, 9.6, 14.215], [0.121, 2.196, 14.367], [-9.408, 12.006, 14.371], [-2.066, 4.699, 14.417], [-4.593, 11.982, 15.142], [2.611, 4.664, 15.304], [-2.144, 9.545, 15.185], [0.306, 7.072, 15.315], [-6.953, 14.36, 15.307], [-4.909, 9.206, 15.178], [-7.262, 11.706, 15.248], [-0.001, 4.322, 15.402], [-2.49, 6.824, 15.326], [-9.759, 14.045, 15.428], [-6.478, 7.639, 16.194], [-8.841, 10.035, 16.31], [-11.316, 12.404, 16.408], [-1.652, 2.759, 16.404], [-4.089, 5.232, 16.289], [-3.3, 8.462, 16.894], [-5.65, 10.845, 16.876], [-8.053, 13.22, 17.012], [1.556, 3.595, 17.089], [-0.872, 6.008, 16.995], [-5.728, 6.053, 17.917], [-8.06, 8.392, 17.936], [-10.444, 10.772, 18.007], [-0.87, 1.168, 18.052], [-3.317, 3.628, 17.974], [-5.405, 8.739, 17.953], [-7.718, 11.092, 18.032], [-10.147, 13.507, 18.086], [-0.567, 3.926, 18.086], [-2.997, 6.361, 18.006], [-3.807, 10.296, 18.985], [-6.134, 12.674, 19.032], [-8.533, 15.094, 19.071], [1.025, 5.541, 19.067], [-1.418, 7.969, 18.995], [-4.632, 7.139, 19.642], [-6.963, 9.472, 19.679], [-9.33, 11.879, 19.707], [0.268, 2.299, 19.718], [-2.215, 4.754, 19.679], [-2.205, 9.569, 20.69], [-4.522, 11.892, 20.698], [-6.904, 14.29, 20.707], [2.684, 4.704, 20.688], [0.193, 7.188, 20.664], [-4.87, 9.217, 20.759], [-7.222, 11.563, 20.758], [-9.66, 13.976, 20.758], [-0.11, 4.408, 20.735], [-2.541, 6.874, 20.71], [-6.452, 7.639, 21.803], [-8.818, 9.978, 21.772], [-11.26, 12.39, 21.738], [-1.713, 2.804, 21.696], [-4.111, 5.274, 21.737], [-3.273, 8.461, 22.446], [-5.609, 10.825, 22.46], [-8.03, 13.177, 22.407], [1.543, 3.578, 22.356], [-0.926, 6.059, 22.35], [-5.695, 6.026, 23.464], [-8.042, 8.409, 23.485], [-10.459, 10.764, 23.384], [-0.873, 1.184, 23.331], [-3.325, 3.632, 23.344], [-5.363, 8.734, 23.538], [-7.716, 11.084, 23.488], [-10.148, 13.519, 23.428], [-0.576, 3.941, 23.352], [-3.005, 6.349, 23.473], [-3.781, 10.337, 24.579], [-6.154, 12.694, 24.516], [-8.567, 15.141, 24.409], [1.004, 5.51, 24.317], [-1.374, 7.904, 24.483], [-4.568, 7.107, 25.202], [-6.963, 9.517, 25.238], [-9.362, 11.885, 25.078], [0.239, 2.357, 25.004], [-2.158, 4.664, 25.047]]}}, {"contact_face": "(010)", "contact_strains_percent": [6.9, -2.2], "area_angstrom2": 64.4, "formula": "Al16Ge30In16Ni33P34", "electron_barrier_eV": 1.39, "hole_barrier_eV": 0.85, "interface_energy_J_per_m2": 1.04, "rough_electron_barriers_at_the_semiconductors_upper_and_lower_faces_from_the_field_in_its_middle_eV": [1.3, 1.47], "k_mesh": [4, 4, 1], "largest_force_eV_per_angstrom": 0.103, "relaxation_settled": true, "thickest_mixed_layer_angstrom": 0.1, "contact_atoms": 63, "contact_atoms_over_3.6_angstrom_from_the_semiconductors": 33, "structure_from_the_learned_potential": {"lattice_angstrom": [[8.024, 0.0, 0.0], [0.0, 8.024, 0.0], [1.086, -0.355, 36.381]], "species": ["Ge", "Ge", "Ni", "Ni", "Ge", "Ge", "Ni", "Ni", "Ni", "Ni", "Ni", "Ni", "P", "P", "Ge", "Ge", "In", "In", "In", "In", "P", "P", "P", "P", "Al", "Al", "Al", "Al", "P", "P", "P", "P", "In", "In", "In", "In", "P", "P", "P", "P", "Al", "Al", "Al", "Al", "P", "P", "P", "P", "In", "In", "In", "In", "P", "P", "P", "P", "Al", "Al", "Al", "Al", "P", "P", "P", "P", "In", "In", "In", "In", "P", "P", "P", "P", "Al", "Al", "Al", "Al", "P", "P", "P", "P", "Ni", "Ni", "Ni", "Ge", "Ge", "Ni", "Ni", "Ge", "Ge", "Ge", "Ge", "Ge", "Ni", "Ge", "Ni", "Ni", "Ni", "Ge", "Ge", "Ge", "Ge", "Ni", "Ni", "Ni", "Ni", "Ni", "Ni", "Ni", "Ni", "Ge", "Ge", "Ge", "Ge", "Ge", "Ge", "Ge", "Ge", "Ni", "Ni", "Ni", "Ni", "Ni", "Ni", "Ni", "Ni", "Ge", "Ge", "Ge", "Ge"], "cartesian_positions_angstrom": [[2.334, 5.701, -13.422], [6.349, 1.689, -13.419], [2.103, 0.019, -13.403], [6.118, 4.03, -13.398], [2.947, 2.298, -13.401], [6.955, 6.313, -13.401], [0.632, 2.416, -13.317], [4.641, 6.426, -13.314], [0.688, 6.482, -11.948], [4.701, 2.465, -11.947], [2.327, 4.029, -11.791], [6.333, 0.02, -11.79], [0.569, 0.646, -11.778], [4.585, 4.653, -11.773], [7.958, 4.15, -11.72], [3.936, 0.13, -11.708], [2.021, 2.13, -9.986], [6.034, 6.142, -9.986], [2.094, 5.883, -9.859], [6.093, 1.853, -9.852], [8.026, 6.015, -8.306], [4.008, 1.999, -8.303], [0.049, 2.03, -8.274], [4.064, 6.041, -8.27], [4.025, 4.009, -7.01], [0.013, 8.022, -7.009], [8.021, 4.034, -6.986], [4.008, 0.02, -6.983], [6.026, 0.002, -5.699], [6.017, 4.012, -5.687], [2.005, -0.0, -5.686], [2.015, 4.014, -5.7], [6.018, 6.018, -4.14], [6.018, 2.006, -4.14], [2.006, 6.018, -4.14], [2.006, 2.006, -4.14], [0.0, 6.018, -2.588], [0.0, 2.006, -2.588], [4.012, 6.018, -2.588], [4.012, 2.006, -2.588], [0.0, 0.0, -1.294], [8.024, 4.012, -1.294], [4.012, 8.024, -1.294], [4.012, 4.012, -1.294], [6.018, 0.0, 0.0], [6.018, 4.012, 0.0], [2.006, 0.0, 0.0], [2.006, 4.012, 0.0], [6.018, 6.018, 1.552], [6.018, 2.006, 1.552], [2.006, 6.018, 1.552], [2.006, 2.006, 1.552], [0.0, 6.018, 3.104], [0.0, 2.006, 3.104], [4.012, 6.018, 3.104], [4.012, 2.006, 3.104], [0.0, 0.0, 4.398], [8.024, 4.012, 4.398], [4.012, 8.024, 4.398], [4.012, 4.012, 4.398], [6.015, -0.015, 5.686], [6.015, 4.019, 5.69], [2.006, 0.002, 5.7], [2.014, 3.998, 5.701], [6.033, 2.002, 7.207], [2.037, 6.012, 7.227], [5.985, 6.018, 7.282], [1.985, 1.998, 7.3], [0.023, 5.948, 8.751], [4.053, 2.004, 8.769], [7.978, 1.955, 8.827], [3.988, 6.047, 8.877], [8.009, 7.909, 10.054], [3.948, 3.966, 10.086], [7.947, 3.987, 10.106], [4.047, 0.073, 10.15], [1.963, 0.283, 11.348], [1.949, 3.86, 11.359], [5.915, 4.197, 11.417], [6.099, 7.806, 11.44], [1.855, 6.096, 11.679], [1.706, 2.066, 12.812], [5.837, 5.997, 12.82], [7.221, 1.28, 13.0], [4.107, 2.01, 13.122], [3.196, 7.728, 13.126], [7.168, 3.608, 13.128], [0.115, 5.886, 13.139], [3.464, 5.374, 13.15], [0.946, 3.691, 14.639], [4.961, 7.729, 14.655], [1.535, 0.464, 14.656], [7.289, 7.575, 14.709], [5.61, 4.436, 14.722], [3.269, 3.61, 14.735], [5.778, 2.077, 14.79], [1.777, 6.117, 14.796], [3.419, 5.321, 16.406], [7.434, 1.273, 16.378], [4.039, 1.93, 16.382], [0.046, 5.935, 16.395], [3.225, 7.65, 16.355], [7.26, 3.615, 16.36], [1.717, 2.129, 16.38], [5.741, 6.142, 16.387], [3.26, 3.599, 18.022], [7.27, 7.608, 18.024], [1.757, 6.114, 18.031], [5.77, 2.096, 18.012], [0.917, 3.778, 18.024], [4.923, 7.79, 18.018], [1.591, 0.417, 18.025], [5.61, 4.426, 18.03], [3.402, 5.296, 19.684], [7.411, 1.284, 19.676], [4.064, 1.947, 19.678], [0.046, 5.957, 19.682], [3.236, 7.631, 19.693], [7.248, 3.616, 19.694], [1.729, 2.131, 19.674], [5.738, 6.143, 19.675], [3.255, 3.593, 21.354], [7.264, 7.606, 21.352], [1.749, 6.104, 21.325], [5.763, 2.089, 21.327], [0.924, 3.749, 21.371], [4.934, 7.76, 21.371], [1.572, 0.423, 21.307], [5.586, 4.432, 21.309]]}, "structure_relaxed_in_r2scan": {"lattice_angstrom": [[8.024, 0.0, 0.0], [0.0, 8.024, 0.0], [1.104, -0.329, 36.418]], "species": ["Ge", "Ge", "Ni", "Ni", "Ge", "Ge", "Ni", "Ni", "Ni", "Ni", "Ni", "Ni", "P", "P", "Ge", "Ge", "In", "In", "In", "In", "P", "P", "P", "P", "Al", "Al", "Al", "Al", "P", "P", "P", "P", "In", "In", "In", "In", "P", "P", "P", "P", "Al", "Al", "Al", "Al", "P", "P", "P", "P", "In", "In", "In", "In", "P", "P", "P", "P", "Al", "Al", "Al", "Al", "P", "P", "P", "P", "In", "In", "In", "In", "P", "P", "P", "P", "Al", "Al", "Al", "Al", "P", "P", "P", "P", "Ni", "Ni", "Ni", "Ge", "Ge", "Ni", "Ni", "Ge", "Ge", "Ge", "Ge", "Ge", "Ni", "Ge", "Ni", "Ni", "Ni", "Ge", "Ge", "Ge", "Ge", "Ni", "Ni", "Ni", "Ni", "Ni", "Ni", "Ni", "Ni", "Ge", "Ge", "Ge", "Ge", "Ge", "Ge", "Ge", "Ge", "Ni", "Ni", "Ni", "Ni", "Ni", "Ni", "Ni", "Ni", "Ge", "Ge", "Ge", "Ge"], "cartesian_positions_angstrom": [[2.348, 5.692, -13.428], [6.346, 1.68, -13.432], [2.056, 0.018, -13.47], [6.075, 4.029, -13.458], [2.931, 2.256, -13.398], [6.949, 6.274, -13.404], [0.623, 2.404, -13.302], [4.645, 6.418, -13.298], [0.692, 6.48, -11.99], [4.697, 2.47, -11.982], [2.356, 4.036, -11.786], [6.363, 0.022, -11.792], [0.591, 0.639, -11.776], [4.606, 4.65, -11.77], [7.945, 4.151, -11.643], [3.93, 0.133, -11.64], [2.018, 2.127, -9.983], [6.034, 6.148, -9.98], [2.08, 5.794, -9.84], [6.08, 1.774, -9.838], [8.03, 6.028, -8.317], [4.011, 2.013, -8.311], [0.046, 2.03, -8.29], [4.064, 6.04, -8.284], [4.031, 4.014, -7.0], [0.018, 8.028, -7.006], [8.014, 4.034, -6.994], [4.001, 0.019, -6.988], [6.026, 0.002, -5.701], [6.021, 4.015, -5.684], [2.004, 0.003, -5.684], [2.011, 4.014, -5.702], [6.018, 6.018, -4.14], [6.018, 2.006, -4.14], [2.006, 6.018, -4.14], [2.006, 2.006, -4.14], [0.0, 6.018, -2.588], [0.0, 2.006, -2.588], [4.012, 6.018, -2.588], [4.012, 2.006, -2.588], [0.0, 0.0, -1.294], [8.024, 4.012, -1.294], [4.012, 8.024, -1.294], [4.012, 4.012, -1.294], [6.018, 0.0, 0.0], [6.018, 4.012, 0.0], [2.006, 0.0, 0.0], [2.006, 4.012, 0.0], [6.018, 6.018, 1.552], [6.018, 2.006, 1.552], [2.006, 6.018, 1.552], [2.006, 2.006, 1.552], [0.0, 6.018, 3.104], [0.0, 2.006, 3.104], [4.012, 6.018, 3.104], [4.012, 2.006, 3.104], [0.0, 0.0, 4.398], [8.024, 4.012, 4.398], [4.012, 8.024, 4.398], [4.012, 4.012, 4.398], [6.011, -0.02, 5.68], [6.013, 4.024, 5.687], [2.01, 0.013, 5.701], [2.013, 3.992, 5.702], [6.025, 1.996, 7.19], [2.05, 6.014, 7.219], [5.992, 6.018, 7.253], [1.994, 2.001, 7.283], [0.025, 5.967, 8.719], [4.057, 2.015, 8.774], [7.972, 1.95, 8.793], [4.007, 6.04, 8.855], [8.035, 7.925, 10.037], [3.962, 3.981, 10.106], [7.945, 3.99, 10.044], [4.063, 0.064, 10.132], [1.998, 0.242, 11.363], [1.907, 3.858, 11.31], [5.968, 4.233, 11.409], [6.117, 7.816, 11.413], [1.925, 6.054, 11.736], [1.663, 2.09, 12.812], [5.88, 6.036, 12.823], [7.179, 1.303, 13.007], [4.055, 1.966, 13.195], [3.105, 7.75, 13.257], [7.12, 3.623, 13.192], [0.16, 5.86, 13.173], [3.507, 5.424, 13.245], [0.962, 3.692, 14.63], [4.976, 7.717, 14.639], [1.466, 0.481, 14.696], [7.288, 7.564, 14.701], [5.605, 4.435, 14.768], [3.288, 3.625, 14.768], [5.77, 2.047, 14.851], [1.77, 6.092, 14.89], [3.44, 5.323, 16.438], [7.439, 1.247, 16.397], [4.022, 1.936, 16.404], [0.017, 5.93, 16.423], [3.22, 7.671, 16.308], [7.276, 3.599, 16.348], [1.698, 2.148, 16.422], [5.724, 6.163, 16.437], [3.261, 3.596, 18.061], [7.258, 7.602, 18.083], [1.763, 6.108, 18.014], [5.773, 2.089, 18.0], [0.906, 3.796, 18.048], [4.896, 7.81, 18.038], [1.589, 0.402, 18.036], [5.611, 4.407, 18.047], [3.396, 5.311, 19.711], [7.403, 1.302, 19.712], [4.073, 1.933, 19.697], [0.062, 5.944, 19.71], [3.231, 7.638, 19.738], [7.246, 3.626, 19.726], [1.725, 2.13, 19.657], [5.731, 6.142, 19.662], [3.268, 3.589, 21.369], [7.289, 7.612, 21.366], [1.751, 6.096, 21.37], [5.758, 2.094, 21.367], [0.937, 3.74, 21.388], [4.954, 7.759, 21.394], [1.561, 0.438, 21.318], [5.577, 4.453, 21.324]]}}, {"contact_face": "(001)", "contact_strains_percent": [4.0, 1.4], "area_angstrom2": 96.6, "formula": "Al24Ge40In24Ni51P54", "electron_barrier_eV": 1.09, "hole_barrier_eV": 1.14, "interface_energy_J_per_m2": 1.07, "rough_electron_barriers_at_the_semiconductors_upper_and_lower_faces_from_the_field_in_its_middle_eV": [1.02, 1.16], "k_mesh": [4, 4, 1], "largest_force_eV_per_angstrom": 0.068, "relaxation_settled": true, "thickest_mixed_layer_angstrom": 0.4, "contact_atoms": 91, "contact_atoms_over_3.6_angstrom_from_the_semiconductors": 47, "structure_from_the_learned_potential": {"lattice_angstrom": [[4.012, 8.024, 0.0], [-8.024, 8.024, 0.0], [-0.484, 0.47, 36.527]], "species": ["Ni", "Ni", "Ni", "Ni", "Ni", "Ge", "Ge", "Ge", "Ge", "Ge", "Ge", "Ge", "Ge", "Ge", "Ge", "Ni", "Ni", "Ni", "Ni", "Ni", "Ni", "Ni", "Ni", "Ni", "Ni", "Ni", "P", "P", "P", "P", "P", "P", "In", "In", "In", "In", "In", "In", "P", "P", "P", "P", "P", "P", "Al", "Al", "Al", "Al", "Al", "Al", "P", "P", "P", "P", "P", "P", "In", "In", "In", "In", "In", "In", "P", "P", "P", "P", "P", "P", "Al", "Al", "Al", "Al", "Al", "Al", "P", "P", "P", "P", "P", "P", "In", "In", "In", "In", "In", "In", "P", "P", "P", "P", "P", "P", "Al", "Al", "Al", "Al", "Al", "Al", "P", "P", "P", "P", "P", "P", "In", "In", "In", "In", "In", "In", "P", "P", "P", "P", "P", "P", "Al", "Al", "Al", "Al", "Al", "Al", "Ni", "P", "P", "P", "P", "P", "P", "Ni", "Ni", "Ni", "Ni", "Ni", "Ni", "Ni", "Ni", "Ni", "Ge", "Ge", "Ge", "Ge", "Ge", "Ge", "Ge", "Ge", "Ge", "Ge", "Ni", "Ni", "Ni", "Ni", "Ni", "Ni", "Ni", "Ni", "Ni", "Ni", "Ge", "Ge", "Ge", "Ge", "Ge", "Ge", "Ge", "Ge", "Ge", "Ge", "Ni", "Ni", "Ni", "Ni", "Ni", "Ni", "Ni", "Ni", "Ni", "Ni", "Ge", "Ge", "Ge", "Ge", "Ge", "Ge", "Ge", "Ge", "Ge", "Ge", "Ni", "Ni", "Ni", "Ni", "Ni"], "cartesian_positions_angstrom": [[-0.457, 1.464, -15.276], [0.383, 7.924, -15.293], [-2.03, 12.859, -15.271], [-2.847, 6.408, -15.226], [-5.134, 11.187, -15.193], [-1.9, 8.634, -14.722], [1.204, 10.174, -14.725], [-4.376, 13.46, -14.724], [-5.165, 7.102, -14.635], [0.652, 3.627, -14.587], [1.092, 6.358, -13.644], [-2.184, 4.945, -13.538], [-4.23, 9.731, -13.477], [-1.523, 11.568, -13.408], [-7.542, 8.473, -13.345], [2.081, 8.486, -13.319], [-1.057, 2.796, -13.279], [-1.178, 7.145, -13.05], [-4.437, 5.661, -13.002], [-3.886, 12.071, -12.871], [-6.286, 10.518, -12.645], [-4.641, 14.466, -12.515], [0.511, 10.933, -12.471], [-2.013, 9.468, -12.417], [0.048, 4.749, -12.397], [-5.44, 7.928, -12.263], [0.183, 8.7, -12.135], [-2.492, 13.71, -12.034], [-3.145, 7.553, -11.832], [2.162, 4.443, -11.779], [-1.715, 3.733, -11.317], [2.068, 7.991, -11.148], [-5.954, 9.652, -10.162], [-2.076, 5.979, -10.026], [-2.049, 9.922, -9.964], [-6.029, 6.57, -9.738], [1.976, 5.861, -9.687], [-1.887, 1.937, -9.546], [-4.051, 10.046, -8.388], [-0.122, 6.026, -8.311], [-4.003, 6.006, -8.305], [-0.069, 10.029, -8.29], [0.241, 1.998, -8.263], [-4.003, 14.079, -8.216], [-3.981, 8.044, -7.038], [-4.003, 12.018, -7.017], [0.01, 4.012, -7.003], [-0.03, 12.036, -6.99], [-0.023, 8.029, -6.99], [0.024, 0.032, -6.931], [-2.021, 12.026, -5.691], [-5.969, 8.019, -5.688], [2.015, 4.025, -5.703], [1.993, 8.034, -5.695], [-2.01, 4.0, -5.712], [-2.012, 8.026, -5.691], [-2.006, 10.03, -4.14], [-6.018, 6.018, -4.14], [-6.018, 10.03, -4.14], [2.006, 6.018, -4.14], [2.006, 10.03, -4.14], [-2.006, 6.018, -4.14], [0.0, 10.03, -2.588], [-4.012, 6.018, -2.588], [-4.012, 10.03, -2.588], [-4.012, 14.041, -2.588], [0.0, 2.006, -2.588], [0.0, 6.018, -2.588], [0.0, 12.035, -1.294], [-4.012, 8.024, -1.294], [-4.012, 12.035, -1.294], [0.0, 0.0, -1.294], [0.0, 4.012, -1.294], [0.0, 8.024, -1.294], [-2.006, 12.035, 0.0], [-6.018, 8.024, 0.0], [2.006, 4.012, 0.0], [2.006, 8.024, 0.0], [-2.006, 4.012, 0.0], [-2.006, 8.024, 0.0], [-2.006, 10.03, 1.552], [-6.018, 6.018, 1.552], [-6.018, 10.03, 1.552], [2.006, 6.018, 1.552], [2.006, 10.03, 1.552], [-2.006, 6.018, 1.552], [0.0, 10.03, 3.104], [-4.012, 6.018, 3.104], [-4.012, 10.03, 3.104], [-4.012, 14.041, 3.104], [0.0, 2.006, 3.104], [0.0, 6.018, 3.104], [0.0, 12.035, 4.398], [-4.012, 8.024, 4.398], [-4.012, 12.035, 4.398], [0.0, 0.0, 4.398], [0.0, 4.012, 4.398], [0.0, 8.024, 4.398], [-1.998, 12.016, 5.671], [-6.019, 8.036, 5.683], [1.999, 4.032, 5.692], [1.992, 8.032, 5.714], [-2.006, 3.998, 5.723], [-1.992, 7.982, 5.693], [-6.003, 6.01, 7.196], [-1.988, 10.003, 7.212], [-6.034, 10.049, 7.236], [2.008, 6.026, 7.267], [-1.973, 6.002, 7.29], [1.978, 10.021, 7.3], [-3.991, 10.005, 8.722], [-3.972, 14.034, 8.757], [-4.026, 5.999, 8.77], [-0.014, 2.004, 8.806], [0.035, 6.025, 8.893], [-0.073, 10.001, 8.9], [-3.933, 12.014, 9.983], [-4.025, 8.019, 10.051], [-7.962, 8.001, 10.082], [-4.0, 4.056, 10.128], [0.0, 3.982, 10.145], [0.142, 7.979, 10.283], [-0.878, 9.955, 11.139], [-5.955, 11.471, 11.25], [-5.989, 7.93, 11.415], [2.193, 7.965, 11.479], [-2.004, 4.314, 11.472], [-2.133, 8.066, 11.512], [-2.097, 11.962, 11.576], [1.601, 10.058, 11.97], [-5.191, 6.004, 12.227], [-4.249, 12.2, 12.442], [-5.39, 9.745, 12.518], [0.044, 11.884, 12.604], [-2.544, 6.11, 12.734], [-2.691, 10.051, 12.791], [-0.378, 0.883, 13.037], [2.587, 6.51, 13.06], [-3.955, 7.913, 13.276], [-3.19, 14.135, 13.344], [1.429, 4.486, 13.356], [-0.839, 3.168, 13.374], [-0.29, 9.652, 13.404], [-4.48, 5.17, 14.422], [1.982, 8.197, 14.543], [-6.705, 9.587, 14.499], [-3.541, 11.466, 14.54], [-1.082, 6.518, 14.463], [-2.203, 4.419, 14.927], [-4.418, 9.313, 15.026], [-1.227, 10.966, 15.077], [-3.781, 15.563, 15.111], [1.126, 6.027, 15.122], [-2.473, 13.32, 15.666], [-0.848, 2.013, 15.623], [-3.247, 6.889, 15.542], [-5.809, 11.554, 15.545], [-0.136, 8.449, 15.501], [-4.844, 13.782, 16.237], [0.842, 10.697, 16.237], [-5.614, 7.514, 16.198], [-0.078, 4.271, 16.223], [-2.37, 9.129, 16.19], [-1.73, 11.815, 17.317], [-0.156, 0.497, 17.32], [-2.575, 5.385, 17.232], [-4.958, 10.199, 17.286], [0.618, 6.964, 17.297], [-4.048, 12.392, 17.894], [1.546, 9.173, 17.839], [-4.875, 6.02, 17.862], [0.71, 2.736, 17.83], [-1.673, 7.593, 17.816], [2.714, 6.73, 18.482], [0.372, 11.626, 18.482], [-6.047, 8.42, 18.469], [-0.503, 5.15, 18.474], [-2.85, 10.019, 18.459], [-2.968, 14.239, 19.037], [-1.35, 2.922, 19.06], [-3.752, 7.792, 19.05], [1.844, 4.486, 19.032], [-0.549, 9.372, 19.02], [-3.578, 11.51, 20.123], [1.984, 8.21, 20.11], [-4.403, 5.1, 20.121], [-6.822, 9.9, 20.128], [-1.263, 6.659, 20.09], [-1.287, 10.902, 20.638], [-3.696, 15.707, 20.727], [-2.038, 4.425, 20.744], [-4.489, 9.298, 20.725], [1.023, 5.945, 20.659]]}, "structure_relaxed_in_r2scan": {"lattice_angstrom": [[4.012, 8.024, 0.0], [-8.024, 8.024, 0.0], [-0.468, 0.491, 36.504]], "species": ["Ni", "Ni", "Ni", "Ni", "Ni", "Ge", "Ge", "Ge", "Ge", "Ge", "Ge", "Ge", "Ge", "Ge", "Ge", "Ni", "Ni", "Ni", "Ni", "Ni", "Ni", "Ni", "Ni", "Ni", "Ni", "Ni", "P", "P", "P", "P", "P", "P", "In", "In", "In", "In", "In", "In", "P", "P", "P", "P", "P", "P", "Al", "Al", "Al", "Al", "Al", "Al", "P", "P", "P", "P", "P", "P", "In", "In", "In", "In", "In", "In", "P", "P", "P", "P", "P", "P", "Al", "Al", "Al", "Al", "Al", "Al", "P", "P", "P", "P", "P", "P", "In", "In", "In", "In", "In", "In", "P", "P", "P", "P", "P", "P", "Al", "Al", "Al", "Al", "Al", "Al", "P", "P", "P", "P", "P", "P", "In", "In", "In", "In", "In", "In", "P", "P", "P", "P", "P", "P", "Al", "Al", "Al", "Al", "Al", "Al", "Ni", "P", "P", "P", "P", "P", "P", "Ni", "Ni", "Ni", "Ni", "Ni", "Ni", "Ni", "Ni", "Ni", "Ge", "Ge", "Ge", "Ge", "Ge", "Ge", "Ge", "Ge", "Ge", "Ge", "Ni", "Ni", "Ni", "Ni", "Ni", "Ni", "Ni", "Ni", "Ni", "Ni", "Ge", "Ge", "Ge", "Ge", "Ge", "Ge", "Ge", "Ge", "Ge", "Ge", "Ni", "Ni", "Ni", "Ni", "Ni", "Ni", "Ni", "Ni", "Ni", "Ni", "Ge", "Ge", "Ge", "Ge", "Ge", "Ge", "Ge", "Ge", "Ge", "Ge", "Ni", "Ni", "Ni", "Ni", "Ni"], "cartesian_positions_angstrom": [[-0.476, 1.436, -15.248], [0.387, 7.918, -15.277], [-2.068, 12.847, -15.274], [-2.854, 6.402, -15.214], [-5.159, 11.168, -15.182], [-1.903, 8.63, -14.725], [1.169, 10.186, -14.716], [-4.404, 13.466, -14.72], [-5.174, 7.107, -14.617], [0.64, 3.626, -14.547], [1.087, 6.337, -13.633], [-2.218, 4.941, -13.525], [-4.197, 9.73, -13.482], [-1.553, 11.57, -13.401], [-7.508, 8.427, -13.353], [2.082, 8.482, -13.323], [-1.109, 2.827, -13.302], [-1.191, 7.145, -13.044], [-4.461, 5.654, -12.988], [-3.91, 12.088, -12.885], [-6.256, 10.472, -12.657], [-4.642, 14.477, -12.503], [0.482, 10.944, -12.492], [-1.994, 9.462, -12.394], [0.026, 4.739, -12.359], [-5.399, 7.924, -12.228], [0.183, 8.701, -12.16], [-2.509, 13.724, -12.037], [-3.125, 7.594, -11.801], [2.14, 4.388, -11.736], [-1.746, 3.73, -11.301], [2.092, 7.99, -11.166], [-5.958, 9.665, -10.182], [-2.082, 5.965, -10.03], [-2.044, 9.9, -9.933], [-6.004, 6.551, -9.737], [1.987, 5.878, -9.699], [-1.862, 1.932, -9.553], [-4.059, 10.048, -8.391], [-0.112, 6.026, -8.322], [-3.994, 6.005, -8.296], [-0.044, 10.022, -8.292], [0.25, 1.99, -8.258], [-3.992, 14.08, -8.224], [-3.982, 8.046, -7.035], [-3.998, 12.02, -7.019], [0.015, 4.014, -7.007], [-0.027, 12.028, -6.99], [-0.019, 8.021, -6.99], [0.023, 0.025, -6.934], [-2.017, 12.027, -5.689], [-5.973, 8.019, -5.685], [2.018, 4.027, -5.701], [1.995, 8.033, -5.694], [-2.005, 4.003, -5.712], [-2.01, 8.028, -5.689], [-2.006, 10.03, -4.14], [-6.018, 6.018, -4.14], [-6.018, 10.03, -4.14], [2.006, 6.018, -4.14], [2.006, 10.03, -4.14], [-2.006, 6.018, -4.14], [0.0, 10.03, -2.588], [-4.012, 6.018, -2.588], [-4.012, 10.03, -2.588], [-4.012, 14.041, -2.588], [0.0, 2.006, -2.588], [0.0, 6.018, -2.588], [0.0, 12.035, -1.294], [-4.012, 8.024, -1.294], [-4.012, 12.035, -1.294], [0.0, 0.0, -1.294], [0.0, 4.012, -1.294], [0.0, 8.024, -1.294], [-2.006, 12.035, 0.0], [-6.018, 8.024, 0.0], [2.006, 4.012, 0.0], [2.006, 8.024, 0.0], [-2.006, 4.012, 0.0], [-2.006, 8.024, 0.0], [-2.006, 10.03, 1.552], [-6.018, 6.018, 1.552], [-6.018, 10.03, 1.552], [2.006, 6.018, 1.552], [2.006, 10.03, 1.552], [-2.006, 6.018, 1.552], [0.0, 10.03, 3.104], [-4.012, 6.018, 3.104], [-4.012, 10.03, 3.104], [-4.012, 14.041, 3.104], [0.0, 2.006, 3.104], [0.0, 6.018, 3.104], [0.0, 12.035, 4.398], [-4.012, 8.024, 4.398], [-4.012, 12.035, 4.398], [0.0, 0.0, 4.398], [0.0, 4.012, 4.398], [0.0, 8.024, 4.398], [-2.001, 12.019, 5.674], [-6.02, 8.035, 5.684], [1.999, 4.03, 5.693], [1.991, 8.032, 5.714], [-2.007, 3.985, 5.722], [-1.997, 7.985, 5.692], [-6.01, 6.01, 7.196], [-1.99, 10.002, 7.21], [-6.038, 10.047, 7.23], [1.993, 6.025, 7.263], [-1.977, 5.992, 7.275], [1.977, 10.012, 7.312], [-3.998, 10.016, 8.724], [-3.988, 14.036, 8.754], [-4.022, 5.996, 8.761], [-0.008, 1.991, 8.813], [0.018, 6.001, 8.892], [-0.082, 9.98, 8.897], [-3.946, 12.023, 9.988], [-4.024, 8.022, 10.029], [-7.972, 7.991, 10.083], [-4.008, 4.044, 10.109], [-0.011, 3.962, 10.143], [0.11, 7.937, 10.28], [-0.849, 9.937, 11.137], [-5.955, 11.448, 11.252], [-5.98, 7.905, 11.384], [2.168, 7.98, 11.479], [-2.035, 4.289, 11.452], [-2.164, 8.073, 11.527], [-2.095, 11.96, 11.561], [1.628, 10.078, 12.004], [-5.219, 5.994, 12.248], [-4.259, 12.207, 12.43], [-5.362, 9.716, 12.488], [0.02, 11.872, 12.607], [-2.54, 6.09, 12.747], [-2.656, 10.076, 12.811], [-0.387, 0.852, 13.044], [2.578, 6.514, 13.041], [-3.955, 7.873, 13.29], [-3.208, 14.137, 13.38], [1.429, 4.486, 13.369], [-0.818, 3.177, 13.38], [-0.263, 9.638, 13.43], [-4.466, 5.18, 14.432], [1.979, 8.198, 14.558], [-6.681, 9.606, 14.464], [-3.566, 11.5, 14.543], [-1.066, 6.53, 14.466], [-2.192, 4.418, 14.94], [-4.389, 9.324, 15.001], [-1.22, 10.969, 15.066], [-3.758, 15.597, 15.124], [1.13, 6.024, 15.138], [-2.463, 13.328, 15.675], [-0.845, 2.034, 15.606], [-3.253, 6.896, 15.559], [-5.828, 11.563, 15.568], [-0.137, 8.441, 15.546], [-4.842, 13.826, 16.257], [0.829, 10.719, 16.242], [-5.602, 7.565, 16.197], [-0.082, 4.293, 16.244], [-2.372, 9.17, 16.2], [-1.7, 11.809, 17.316], [-0.156, 0.506, 17.307], [-2.559, 5.373, 17.23], [-4.948, 10.193, 17.276], [0.63, 6.95, 17.312], [-4.027, 12.418, 17.874], [1.545, 9.194, 17.829], [-4.856, 6.054, 17.831], [0.717, 2.737, 17.818], [-1.676, 7.61, 17.79], [2.72, 6.752, 18.51], [0.385, 11.654, 18.51], [-6.061, 8.433, 18.479], [-0.501, 5.154, 18.492], [-2.861, 10.036, 18.474], [-2.942, 14.25, 19.015], [-1.333, 2.915, 19.064], [-3.743, 7.796, 19.03], [1.856, 4.482, 19.021], [-0.546, 9.372, 19.006], [-3.594, 11.532, 20.11], [1.971, 8.229, 20.1], [-4.416, 5.134, 20.122], [-6.828, 9.924, 20.126], [-1.26, 6.693, 20.076], [-1.303, 10.913, 20.601], [-3.686, 15.713, 20.722], [-2.029, 4.45, 20.715], [-4.478, 9.29, 20.694], [1.015, 5.941, 20.644]]}}], "notes_on_the_results": {"notes": ["in cells 1, 2 and 4 the two interfaces together are rich in the semiconductor's anions, as the search could choose among a face's endings and add atoms; a real contact with fewer to draw on could have another barrier", "the search could add or remove atoms at the chemical potentials given, as if from a reservoir, and the interface energy includes what that gained; had the two crystals been their only source, with pure elements left over or the alloy's proportions shifted, the same cells would give 1.36 J/m², or less if those elements reacted in turn", "along (001) this ordered alloy is a stack of pure planes, and the search tried only three of each face's four endings, so which parent compound's layer meets the contact, and a surplus of up to a plane, may come from that limit or from only a slight preference"]}, "run_times": ["structure search with the learned potential PET-MAD, 6 runs (129 to 233 atoms): 703 to 1,727 s each on 16 vCPUs (AMD EPYC, Intel Xeon).", "r²SCAN relaxation in our DFT code, 2 runs (233 atoms): 230 to 503 s each on 60 vCPUs (Intel Xeon).", "r²SCAN single point in our DFT code (233 atoms): 2,357 s on 60 vCPUs (Intel Xeon).", "r²SCAN single point in our DFT code, 2 runs (193 to 233 atoms): 332 to 620 s each on 60 vCPUs (Intel Xeon).", "r²SCAN relaxation in our DFT code, 2 runs (129 to 193 atoms): 309 to 592 s each on 16 vCPUs (Intel Xeon).", "r²SCAN single point in our DFT code (129 atoms): 403 s on 16 vCPUs (Intel Xeon)."]}